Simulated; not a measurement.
{"material": "amorphous Zn₆₇Ge₂₅Ga₈ oxide", "nominal_atomic_percent": {"Ga": 3.49, "Ge": 10.92, "O": 56.33, "Zn": 29.26}, "how_its_cells_were_made": "The learned potential PET-MAD-S 1.6 cooled 6 melts of about 103 atoms (starting temperature 3200 to 3700 K) at 71 to 81 K/ps, with its pressure corrected to DFT's, to 45% of their starting temperature, and then to 300 K in a few ps. VASP, in r²SCAN+rVV10 without spin, then relaxed each glass's atoms and volume at 0 K. Springs kept the hot anions from pairing. So fast a quench leaves more disorder than a real glass has, and the composition may really crystallise or unmix.", "cell": "Number 2 of 6. One cell's values scatter about the glass's.", "atoms_in_the_cell": {"Ga": 4, "Ge": 11, "O": 58, "Zn": 30}, "structure": {"method": "A learned potential's quench, last relaxed in r²SCAN+rVV10 by our DFT code.", "cubic_cell_side_angstrom": 10.772, "positions_angstrom": {"Ga": [[9.95, 4.26, 5.14], [2.09, 0.27, 4.06], [10.28, 1.34, 4.66], [2.07, 0.24, 10.11]], "Ge": [[9.94, 8.93, 3.98], [7.2, 1.71, 9.87], [8.51, 3.08, 2.51], [4.37, 0.94, 8.66], [4.07, 9.85, 5.85], [8.46, 10.15, 6.27], [7.4, 7.47, 9.65], [10.4, 6.95, 9.84], [3.7, 2.88, 5.16], [6.41, 0.8, 1.73], [0.43, 10.76, 1.57]], "O": [[0.01, 8.04, 5.23], [8.67, 8.11, 3.1], [8.87, 1.4, 9.3], [8.38, 3.95, 7.84], [9.12, 2.81, 4.18], [5.26, 2.99, 5.99], [3.78, 4.38, 9.13], [9.84, 3.27, 1.4], [0.47, 1.28, 2.97], [3.63, 7.5, 9.16], [2.73, 1.65, 8.7], [2.71, 3.7, 6.4], [7.61, 8.74, 5.76], [6.82, 0.31, 0.07], [0.9, 1.31, 0.33], [9.63, 10.37, 0.8], [0.46, 9.43, 2.91], [8.57, 5.53, 5.16], [6.46, 5.94, 9.67], [0.05, 5.25, 6.5], [1.72, 9.79, 0.78], [2.29, 3.68, 1.19], [6.01, 7.15, 3.62], [2.26, 6.79, 2.87], [0.78, 0.15, 5.35], [5.4, 10.55, 4.82], [7.85, 1.46, 2.45], [0.62, 3.25, 9.03], [0.35, 7.28, 8.26], [3.01, 0.58, 2.5], [0.97, 10.02, 9.0], [4.12, 8.37, 1.12], [2.95, 6.51, 5.64], [8.13, 6.94, 7.88], [6.13, 9.99, 2.37], [9.14, 10.48, 4.59], [3.62, 3.66, 3.62], [7.08, 7.76, 0.67], [5.3, 2.15, 1.6], [5.8, 1.99, 8.82], [5.62, 5.76, 6.64], [4.91, 8.27, 6.12], [10.5, 2.45, 6.25], [4.71, 5.43, 1.19], [4.84, 0.1, 7.24], [6.36, 8.72, 8.95], [1.04, 7.15, 0.04], [9.66, 9.89, 7.48], [0.65, 4.29, 4.01], [3.97, 10.67, 10.03], [7.46, 4.48, 2.53], [7.34, 3.2, 0.01], [9.65, 5.39, 9.94], [9.12, 8.2, 10.04], [3.09, 9.4, 4.28], [7.74, 0.93, 6.58], [2.68, 9.3, 6.9], [3.14, 1.24, 5.29]], "Zn": [[1.85, 8.24, 9.26], [6.48, 9.04, 4.13], [3.44, 2.35, 2.06], [1.94, 7.78, 4.48], [8.96, 2.17, 7.43], [0.85, 9.91, 6.98], [8.4, 8.96, 1.3], [10.32, 4.62, 8.21], [3.44, 7.43, 7.27], [5.97, 4.0, 1.29], [7.85, 4.64, 9.61], [5.53, 7.15, 1.7], [6.47, 7.85, 7.14], [4.1, 9.79, 2.43], [5.98, 1.24, 5.94], [4.56, 4.34, 7.43], [1.72, 5.11, 5.39], [1.44, 2.5, 7.33], [9.84, 7.04, 6.72], [4.82, 6.54, 5.01], [2.12, 7.99, 1.43], [7.45, 5.26, 6.75], [4.81, 8.88, 10.12], [10.24, 2.48, 10.44], [7.75, 6.22, 3.58], [0.77, 3.31, 2.37], [3.05, 5.2, 2.28], [2.31, 3.59, 9.99], [4.48, 5.89, 10.03], [9.79, 10.15, 9.52]]}}, "density": {"method": "The volume that VASP's r²SCAN+rVV10 gave after the learned potential's quench.", "known_error": "It was 4% from the measured density (root mean square) in 45 oxide glasses and dense films.", "g_per_cm3": 5.27}, "thermal_conductivity": {"method": "Calculated by the harmonic theory of Allen and Feldman, in r²SCAN+rVV10 without spin, by our plane-wave PAW DFT code. That relaxed the cell's atoms again at its volume, to 0.003 eV/Å, and found its force constants by perturbation theory, at 500 eV and Γ. They were interpolated to 4×4×4 wavevectors, with the long-ranged forces of the Born charges. A mode's diffusivity sums its couplings to the others by the heat flux, and we gave that sum's delta function a Gaussian's standard deviation of 0.96 meV, which is four spacings of the lower half of the modes. The modes have Bose–Einstein statistics, and the structure is frozen at every temperature. Anharmonicity, the long free paths of sound waves, any electrons' heat and a film's interfaces are left out.", "known_error": "It usually reads low, and it failed its check on films. For about 55 bulk oxide glasses at room temperature, it gave a median 0.8 of the measured value, and 0.65 to 1.1 for eight in ten. About a quarter of those were measured as diffusivities, which we multiplied by our own heat capacities. For 19 oxide and nitride films the median was 0.8 too, but that range was 0.5 to 1.6, and it predicted the changes between one laboratory's films no better than assuming none. In–Zn and In–Ga–Zn oxides read 0.45 to 0.75, and no oxide of Hf or Zr could be checked. Other temperatures are nearly unchecked, and the cold values can be much lower still, as Si₃N₄'s was at 100 K.", "at_300_k_w_per_m_k": 0.757, "along_x_y_and_z_at_300_k_w_per_m_k": [0.814, 0.655, 0.8], "by_temperature_w_per_m_k": {"100 K": 0.458, "150 K": 0.584, "200 K": 0.665, "250 K": 0.719, "300 K": 0.757, "400 K": 0.802, "500 K": 0.826, "600 K": 0.841}}, "dielectric_response": {"method": "Perturbation theory in r²SCAN+rVV10 by our DFT code, on a shifted 2×2×2 mesh, with the ions' part from the harmonic modes at Γ. One soft mode can dominate that part in a cell.", "known_error": "These weren't themselves checked against measurements. In 356 oxide cells both constants were a median 2% above those of a method in VASP, whose static constant erred by about 25% against measured oxides. That one was 1.6 to 1.8 times too high for five of nine films with much La or Zr, and only 0.4 to 0.6 of the four highest measured constants, those of Nb₂O₅, SrTa₂O₆, LaLuO₃ and a bismuth borate.", "electronic_dielectric_constant": 3.79, "static_dielectric_constant": 11.9, "mean_born_charges_e": {"Ga": 2.91, "Ge": 3.34, "O": -1.95, "Zn": 2.15}}, "run_times": ["r²SCAN+rVV10 relaxation, perturbation theory with a field and Allen–Feldman sums in our DFT code (103 atoms): 632 s on 16 vCPUs (AMD EPYC)."]}